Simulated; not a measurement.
{"what": "Modifying a surface, as before an etch: added H, on bare Pd(100)", "coverage": "4 H atoms in the cell, which is 3.3 per nm², or 1/4 for each (1×1) cell of the unreconstructed face", "series": "The coverage changes, through 1, 4, 8, 12, 16, 24 and 32 in the cell.", "method": "Plane-wave PAW DFT in our DFT code, with a smooth cutoff centred on 570 eV, a Γ-centred 3×3 mesh, a dipole correction, and Gaussian smearing of 0.2 eV, extrapolated to zero. Slabs and gases were relaxed in r²SCAN+rVV10. RPBE and rev-vdW-DF2 are single points on the r²SCAN+rVV10 structures and lattice, and of those only rev-vdW-DF2 has dispersion. The cell keeps the untreated lattice, so a modified layer can be strained. Energies have no zero-point, thermal or spin–orbit terms, and none is a barrier. Each slab's energy had a search for lower electronic states, spin-polarised ones included. Each gas is the lowest of a few shapes, in each functional's own lowest spin, which needn't be the measured ground state.", "starting_surface": "Pd₈₀, over 121.1 Å². The slab was cut from the bulk crystal, with 5 atomic layers. The lowest 2 are held at the bulk's places.", "search": "Basin hopping with short anneals, on the learned potentials PET-MAD-XS and PET-MAD-S (1.6), which have no spin, tried 8,444 structures, with the added atoms on the surface, in its bonds and beneath it. The lowest structures on like materials and with other added elements were also tried here, first on a learned potential. The surface's own atoms could move, but none was added or lost. A structure didn't count if a molecule had come off (but for a hydride that hydrogen bonds hold), if two like added atoms had bonded, if one lay among the held atoms, or if it stood over 6 Å above the starting top. DFT calculated 13 of them and relaxed 11, with PET-MAD-S choosing the optimiser's steps. 3 others went uncalculated, for want of time. The lowest in this cell needn't be the real surface's form, nor one that it can reach.", "known_errors": "This kind's check against measurements passed for structures, and missed for energies and levels. In r²SCAN+rVV10, 25 bond lengths of adatoms on metals, Si and Ge were off by a mean 1.3% (0.03 Å), and the commonest site was right in all 30 layers, though for I on Ni(100) the lowest structure was a rebuilt one, and not the measured overlayer. It overbound H, O, Cl and I on metals by a mean 12% of the bond to the free atom (0.41 eV in 14 cases, against a mark of 8%), and by 28% in the four with a halogen. On those 14, rev-vdW-DF2 erred by 12% and RPBE by 5%. They take the lowest calculated coverage, which can be below the measured one. In r²SCAN+rVV10, eight changes of a work function, ionisation energy or electron affinity were off by a mean 38% (0.51 eV, against a mark of 25%), and 11 of 12 measured signs were right. The largest error was 87% (2.6 eV), for O on diamond, where the search found a rebuilt layer that the real surface needn't have. Against nine measured enthalpies of reactions among main-group gases, the bare electronic energies were off by a mean 2% (0.16 eV) in r²SCAN+rVV10, 8% in RPBE, 5% in rev-vdW-DF2 and 2% in HSE06. Against four of tungsten's fluorides, which also lack spin–orbit coupling, r²SCAN+rVV10 overbound by a mean 7% (0.9 eV). Removal energies haven't been checked against measurements, and aren't etch rates. They can jump by several eV between coverages, with how well the hole heals. Of about 1,600 whose remaining atoms another calculation also reached, a fifth were over 10% lower with the rest in its lowest known form. RPBE's removal energies can be far below the others'. In one test each on Si, TiN and HfO₂, relaxing the slabs in RPBE at its own volume raised them by 1, 5 and 19% (up to 0.65 eV), which closed under a fifth of that difference. A second search, twice as hard and from another seed, ended over 0.05 eV a cell above or below the first in 3 of 78 plain overlayers, and in 33 of 76 rebuilt layers. Those 33 differed by a median 3% of the mean reaction energy (0.04 eV), and four by over 10%. On the same structures and one k-point, VASP differed from our DFT code by a mean 0.7% in both 173 reaction energies (0.01 eV) and 100 removal energies (0.03 eV).", "doubts": ["Some of these results are doubtful; see the notes after them."], "lowest_structure_in_r²SCAN+rVV10": "The added atoms lie on the surface, and break none of its back bonds.", "reaction_energies_eV (negative is downhill)": [{"reaction": "1/2 H₂(g) → H(surface)", "mean_from_the_starting_surface": {"r²SCAN+rVV10": -0.57, "RPBE": -0.32, "rev-vdW-DF2": -0.48}, "methods_on_its_sign": "they agree", "mean_from_1_to_4_in_the_cell": {"r²SCAN+rVV10": -0.57, "RPBE": -0.33, "rev-vdW-DF2": -0.48}}, {"reaction": "H(g) → H(surface)", "mean_from_the_starting_surface": {"r²SCAN+rVV10": -2.9, "RPBE": -2.61, "rev-vdW-DF2": -2.91}, "methods_on_its_sign": "they agree"}], "taking_off_an_atom": {"about": "The energy to take one atom of the surface into the gas, alone or with ligands from within 5 Å. PET-MAD-S ranked up to 12 unlike atoms that have enough within that reach, mostly with only their own and the nearest others, and DFT relaxed what the easiest of those left behind. That had no further search, so each value is an upper bound on its reaction's energy in this cell. A lone atom was taken from a modified site. Bonds and moves are net changes, since a like atom can drop into the hole. Only these products were tried.", "from_this_surface": [{"leaves_as": "Pd(g)", "its_unpaired_electrons_in_r²SCAN+rVV10": 0, "energy_eV": {"r²SCAN+rVV10": 5.07, "RPBE": 3.61, "rev-vdW-DF2": 4.66}, "methods_on_the_sign": "they agree", "bonds_cut": {"Pd–Pd": 8, "Pd–H": 1}, "net_bonds_gained_by_the_rest": {"Pd–H": 1}, "atoms_tried": 4, "largest_move_of_the_rest_Å": 1.98, "doubts": ["Some of these results are doubtful; see the notes after them."], "notes_on_the_results": {"doubts": ["It's magnetic in r²SCAN+rVV10 (25.8 μB over all atoms) but hardly or not at all in RPBE, so that may be r²SCAN's known excess of magnetism.", "In r²SCAN+rVV10 the program warned of: unconfirmed state.", "In RPBE the program warned of: unconfirmed state.", "In rev-vdW-DF2 the program warned of: unconfirmed state."]}}], "from_the_starting_surface": [{"leaves_as": "Pd(g)", "its_unpaired_electrons_in_r²SCAN+rVV10": 0, "energy_eV": {"r²SCAN+rVV10": 5.07, "RPBE": 3.61, "rev-vdW-DF2": 4.66}, "methods_on_the_sign": "they agree", "bonds_cut": {"Pd–Pd": 8}, "atoms_tried": 1, "largest_move_of_the_rest_Å": 0.07, "doubts": ["Some of these results are doubtful; see the notes after them."], "notes_on_the_results": {"doubts": ["It's magnetic in r²SCAN+rVV10 (28.3 μB over all atoms) but hardly or not at all in RPBE, so that may be r²SCAN's known excess of magnetism.", "In r²SCAN+rVV10 the program warned of: unconfirmed state.", "In RPBE the program warned of: unconfirmed state.", "In rev-vdW-DF2 the program warned of: unconfirmed state."]}}]}, "the_modified_layer": {"about": "All in r²SCAN+rVV10, as means over each group. For the surface's own atoms, two numbers are the values before and after the modification. Bonds are judged by distance. A back bond joins two of the starting surface's atoms, other than H and terminal groups, and counts as broken once it's 25% longer or another atom has gone into it. ICOHP (more negative for a stronger covalent bond, and not a bond energy) and the bond order ICOBI come from our DFT code's own, still provisional projection, and compare only between bonds of the same elements. Bader's charges are left out where their basins are in doubt. Löwdin's depend on the projection, and show only trends.", "added_atoms": [{"atoms": "4 H, bonded to 2 Pd", "height_over_those_Å": 0.96, "Bader_charge_e": -0.09, "Löwdin_charge_e": -0.13, "H–Pd": {"length_Å": 1.698, "ICOHP_eV": -2.26, "ICOBI": 0.36}}], "lowest_and_highest_added_atom_over_the_starting_top_Å": [0.98, 1.02], "mean_distance_to_the_nearest_like_added_atom_Å": {"H": 3.74}, "the_surface's_atoms": [{"atoms": "8 Pd, bonded to 1 H of the added atoms", "rise_Å": 0.04, "Bader_charge_e": [-0.03, 0.02], "change_of_Löwdin_charge_e": 0.08, "size_of_the_Hirshfeld_moment_μB": [0.28, 0.13], "back_bonds_an_atom": {"before": 8.0, "kept": 8.0}, "kept_back_bonds": {"to": "Pd", "length_Å": [2.745, 2.761], "ICOHP_eV": [-0.94, -0.84], "ICOBI": [0.176, 0.157]}}], "broken_back_bonds_in_the_cell": 0, "the_cell's_net_and_summed_absolute_moments_μB": {"before": [28.15, 28.3], "after": [25.69, 25.7]}}, "levels_eV": {"work_function_before_and_after": {"r²SCAN+rVV10": [5.14, 5.34], "RPBE": [4.9, 5.08], "rev-vdW-DF2": [5.39, 5.53]}, "its_change": {"r²SCAN+rVV10": 0.2, "RPBE": 0.18, "rev-vdW-DF2": 0.15}}, "other_structures": {"others_that_r²SCAN+rVV10_relaxed_to_within_0.01_to_0.2_eV_a_cell": 6, "some_with_other_sites_or_bonds (which needn't be the next lowest)": [{"r²SCAN+rVV10_energy_above_this_one_eV_a_cell": 0.07, "added_atoms": "3 H bonded to 4 Pd; 1 H bonded to 2 Pd. Broken bonds of the surface's own: 0."}, {"r²SCAN+rVV10_energy_above_this_one_eV_a_cell": 0.42, "added_atoms": "3 H bonded to 4 Pd; 1 H bonded to 4 Pd, with at least one of those over 0.6 Å above it. Broken bonds of the surface's own: 0."}]}, "structure": {"about": "Relaxed in r²SCAN+rVV10, in Cartesian Å, and without its 32 deepest atoms.", "cell": [[11.004, 0.0, 0.0], [0.0, 11.004, 0.0], [0.0, 0.0, 27.0]], "added": ["H 8.25 4.06 10.78", "H 6.78 11.00 10.78", "H 1.13 5.50 10.74", "H 4.40 5.50 10.74"], "others": ["Pd 6.88 1.38 9.81", "Pd 4.14 6.89 9.80", "Pd 9.64 4.12 9.80", "Pd 1.37 6.90 9.80", "Pd 4.13 4.11 9.80", "Pd 6.87 4.13 9.80", "Pd 1.37 4.11 9.80", "Pd 6.88 9.61 9.80", "Pd 4.12 1.37 9.76", "Pd 9.65 1.37 9.76", "Pd 9.62 6.89 9.76", "Pd 4.12 9.63 9.76", "Pd 6.88 6.89 9.76", "Pd 1.38 1.37 9.76", "Pd 9.64 9.62 9.76", "Pd 1.38 9.63 9.75", "Pd 2.75 5.50 7.85", "Pd 8.25 2.75 7.84", "Pd 8.25 11.00 7.84", "Pd 5.50 0.00 7.84", "Pd 2.75 8.25 7.84", "Pd 2.75 2.76 7.84", "Pd 11.00 5.50 7.83", "Pd 5.50 5.50 7.83", "Pd 5.50 2.75 7.83", "Pd 0.00 2.75 7.83", "Pd 8.25 5.50 7.83", "Pd 5.50 8.25 7.83", "Pd 0.00 8.25 7.83", "Pd 8.25 8.25 7.83", "Pd 0.00 0.00 7.82", "Pd 2.75 0.00 7.82", "Pd 1.38 4.13 5.90", "Pd 6.88 4.12 5.89", "Pd 6.87 6.88 5.89", "Pd 6.88 1.37 5.89", "Pd 1.38 6.88 5.89", "Pd 4.12 4.13 5.89", "Pd 4.13 9.63 5.89", "Pd 6.88 9.63 5.89", "Pd 1.37 9.63 5.89", "Pd 9.62 1.38 5.89", "Pd 9.62 9.63 5.88", "Pd 9.63 4.13 5.88", "Pd 9.64 6.87 5.88", "Pd 4.13 1.37 5.88", "Pd 4.12 6.88 5.88", "Pd 1.38 1.37 5.88"]}, "notes_on_the_results": {"doubts": ["It's magnetic in r²SCAN+rVV10 (25.7 μB over all atoms) but hardly or not at all in RPBE, so that may be r²SCAN's known excess of magnetism.", "In r²SCAN+rVV10 the program warned of: unconfirmed state.", "In RPBE the program warned of: unconfirmed state.", "In rev-vdW-DF2 the program warned of: unconfirmed state.", "Of the starting surface: It's magnetic in r²SCAN+rVV10 (28.3 μB over all atoms) but hardly or not at all in RPBE, so that may be r²SCAN's known excess of magnetism.", "Of the starting surface: In r²SCAN+rVV10 the program warned of: unconfirmed state.", "Of the starting surface: In RPBE the program warned of: unconfirmed state.", "Of the starting surface: In rev-vdW-DF2 the program warned of: unconfirmed state."]}, "run_times": ["r²SCAN+rVV10 relaxation of the starting surface in our DFT code, with other functionals' single points (80 atoms): 10,379 s on 16 vCPUs (Intel Xeon).", "r²SCAN+rVV10 relaxations of a gas in our DFT code, with other functionals' single points, 3 runs (1 to 2 atoms): 29 to 261 s each on 8 vCPUs (AMD EPYC).", "relaxations with the treatment undone, on the learned potential PET-MAD-S (1.6): 14 s on 32 vCPUs (AMD EPYC 9755).", "r²SCAN+rVV10 relaxations of the surfaces that products leave behind, in our DFT code, with other functionals' single points, 2 runs (79 to 83 atoms): 2,116 to 3,081 s each on 32 vCPUs (AMD EPYC, AMD EPYC 9755).", "basin hopping on the learned potentials PET-MAD-XS and PET-MAD-S (1.6), 2 runs (84 atoms): 949 to 1,142 s each on 16 vCPUs (AMD EPYC).", "r²SCAN+rVV10 relaxations of a coverage's candidates in our DFT code, with other functionals' single points (84 atoms): 20,689 s on 32 vCPUs (Intel Xeon 6975P-C).", "relaxations with a learned potential, and not DFT, 2 runs (84 atoms): 1 s each on one shared H100."]}